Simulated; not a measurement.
{"material": "YRh on Si(110)", "family": "metallic compounds on silicon and germanium", "design": {"semiconductor": "Si", "face": "(110)", "contact": "YRh"}, "name": "YRh on Si(110)", "semiconductor": "Si", "semiconductor_face": "(110)", "contact": "YRh", "contact_structure": "relaxed from COD 2310893", "contact_space_group": "Pm-3m", "spin": "none, so any magnetic order is left out", "terminating_element": null, "segregated_element": null, "method": "Periodic cells of alternating semiconductor and contact, each with two interfaces and its own orientation of the contact, which takes the strain. The learned potential PET-MAD chose each cell's endings and arrangement. Our DFT code then relaxed all but the semiconductor's middle in r²SCAN (PAW, 480 eV). A barrier joins r²SCAN's Fermi level to the bulk's HSE06 band edges through the electrostatic potential in that middle, with spin–orbit coupling in the valence edge. It and the interface energy are means of the cell's two interfaces. The interface energy is against the bulk semiconductor and the strained contact, whose strain energy is the learned potential's, at the chemical potentials given, which are in the middle of any range that is left free, and against the pure element for any added atoms. That with no reservoir has each cell at the potentials that favour it least, of those that the two crystals allow. A relaxation has settled once its forces are under 0.12 eV/Å and the next step promises under 0.03 eV, or once they are under 0.35 eV/Å and two steps have gained under 0.03 eV.", "check_against_measurements": {"summary": "This method failed its comparison with measurements on such contacts. Against published barriers of 12 compound contacts on Si and Ge, half of them sputtered nitrides and most with one reading, it was 0.30 eV off (root mean square). The difference between two contacts was 0.36 eV off, which is worse than the 0.26 eV of predicting none, and had the right sign in only 7 of 18 pairs that differ by 0.2 eV or more. Three of the nitrides, including the worst miss, had an amorphous layer at the interface, which the calculation lacks, but it fails without them too. SiGe and interface energies are unchecked. So these values are this method's, and aren't known to be a real contact's.", "properties": {}}, "notes": ["every interface is clean and at 0 K; the search lets the outer 3 to 4 Å of each crystal mix, which for a reactive metal can take up most or all of the contact, as that may be only 11 Å thick", "the search is short and can miss the lowest arrangement, and the barriers have no image lowering or band bending", "the k-mesh is shifted to leave out the zone's centre, so states at a band's very edge aren't sampled; a negative barrier means that the Fermi level lies in the band, and its size is rough", "VASP supplied the band edges' small steps from the k-mesh to the true extrema, and the spin–orbit shift"], "caution": "Some of these results are doubtful; see the notes after them.", "electron_barrier_eV": 0.55, "hole_barrier_eV": 0.57, "hse06_band_gap_eV": 1.12, "interface_energy_J_per_m2": 0.16, "interface_energy_with_no_reservoir_J_per_m2": 0.27, "values_are": "means over the cells", "cells_without_a_result": 0, "barrier_standard_error_eV": 0.14, "barrier_standard_error_is": "from the 0.14 eV by which such a contact's cells usually scatter", "chemical_potentials_against_the_elements_eV": {"Si": 0.0, "Y": -0.89, "Rh": -0.89}, "cells": [{"contact_face": "(110)", "contact_strains_percent": [-2.5, -2.5], "area_angstrom2": 62.8, "formula": "Rh26Si90Y25", "electron_barrier_eV": 0.55, "hole_barrier_eV": 0.57, "interface_energy_J_per_m2": 0.16, "rough_electron_barriers_at_the_semiconductors_upper_and_lower_faces_from_the_field_in_its_middle_eV": [0.65, 0.45], "k_mesh": [4, 4, 1], "largest_force_eV_per_angstrom": 0.146, "relaxation_settled": true, "thickest_mixed_layer_angstrom": 2.0, "contact_atoms": 51, "contact_atoms_over_3.6_angstrom_from_the_semiconductors": 29, "structure_from_the_learned_potential": {"lattice_angstrom": [[3.846, 5.44, 0.0], [-7.693, 5.44, 0.0], [-1.148, 3.667, 44.053]], "species": ["Y", "Rh", "Rh", "Rh", "Y", "Rh", "Y", "Y", "Y", "Rh", "Y", "Y", "Y", "Rh", "Si", "Rh", "Si", "Si", "Si", "Rh", "Si", "Rh", "Si", "Y", "Si", "Si", "Si", "Si", "Si", "Si", "Si", "Si", "Si", "Si", "Si", "Si", "Si", "Si", "Si", "Si", "Si", "Si", "Si", "Si", "Si", "Si", "Si", "Si", "Si", "Si", "Si", "Si", "Si", "Si", "Si", "Si", "Si", "Si", "Si", "Si", "Si", "Si", "Si", "Si", "Si", "Si", "Si", "Si", "Si", "Si", "Si", "Si", "Si", "Si", "Si", "Si", "Si", "Si", "Si", "Si", "Si", "Si", "Si", "Si", "Si", "Si", "Si", "Si", "Si", "Si", "Si", "Si", "Si", "Si", "Si", "Si", "Si", "Si", "Si", "Si", "Si", "Si", "Rh", "Si", "Rh", "Rh", "Si", "Si", "Si", "Si", "Si", "Rh", "Y", "Y", "Y", "Rh", "Y", "Y", "Y", "Rh", "Rh", "Rh", "Y", "Rh", "Y", "Y", "Y", "Y", "Y", "Rh", "Rh", "Rh", "Rh", "Y", "Y", "Y", "Y", "Rh", "Rh", "Rh", "Rh"], "cartesian_positions_angstrom": [[1.49, 2.198, -18.815], [-5.252, 4.863, -18.782], [-1.476, 2.14, -18.676], [0.509, 4.844, -18.658], [-0.477, 7.654, -18.603], [-3.387, 7.564, -18.552], [3.456, 4.914, -18.41], [-2.328, 4.884, -18.32], [-4.932, 5.908, -16.275], [-5.285, 8.795, -16.196], [0.906, 5.938, -16.121], [-0.438, 2.76, -16.128], [-2.393, 8.257, -15.82], [-3.493, 3.358, -15.792], [3.66, 5.31, -15.353], [-1.933, 5.415, -14.935], [-4.989, 7.786, -14.041], [-0.19, 4.335, -13.814], [-4.197, 4.757, -13.729], [-6.563, 5.992, -13.478], [-0.976, 1.664, -13.469], [2.26, 4.567, -13.394], [-2.931, 6.808, -13.345], [-0.028, 7.204, -13.313], [1.577, 2.396, -11.864], [-3.63, 9.95, -11.787], [-3.925, 3.961, -11.52], [0.03, 4.128, -11.512], [-2.158, 8.111, -11.467], [-1.855, 2.735, -11.416], [-5.723, 6.862, -9.707], [-7.644, 5.48, -9.638], [-3.888, 5.391, -9.632], [0.024, 5.493, -9.604], [-1.977, 6.757, -9.581], [-1.88, 1.364, -9.55], [-5.741, 8.19, -7.746], [-3.818, 9.543, -7.72], [0.01, 4.088, -7.705], [-3.87, 4.052, -7.69], [-1.942, 8.128, -7.67], [-1.917, 2.737, -7.66], [-1.925, 6.783, -5.753], [-5.765, 6.82, -5.801], [-1.917, 1.361, -5.757], [-3.857, 5.437, -5.775], [0.01, 0.006, -5.78], [0.008, 5.439, -5.771], [-3.846, 4.08, -3.846], [-3.846, 9.519, -3.846], [0.0, 4.08, -3.846], [-1.923, 8.159, -3.846], [1.923, 2.72, -3.846], [-1.923, 2.72, -3.846], [-1.923, 6.8, -1.923], [-5.77, 6.8, -1.923], [-1.923, 1.36, -1.923], [-3.846, 5.44, -1.923], [0.0, 0.0, -1.923], [0.0, 5.44, -1.923], [-3.846, 4.08, 0.0], [-3.846, 9.519, 0.0], [0.0, 4.08, 0.0], [-1.923, 8.159, 0.0], [1.923, 2.72, 0.0], [-1.923, 2.72, 0.0], [-1.923, 6.8, 1.923], [-5.77, 6.8, 1.923], [-1.923, 1.36, 1.923], [-3.846, 5.44, 1.923], [0.0, 0.0, 1.923], [0.0, 5.44, 1.923], [-3.846, 4.08, 3.846], [-3.846, 9.519, 3.846], [0.0, 4.08, 3.846], [-1.923, 8.159, 3.846], [1.923, 2.72, 3.846], [-1.923, 2.72, 3.846], [-1.92, 6.798, 5.782], [-5.771, 6.784, 5.735], [-1.934, 1.362, 5.772], [-3.843, 5.423, 5.811], [-0.005, 0.004, 5.748], [-0.01, 5.432, 5.796], [1.902, 2.757, 7.595], [-3.83, 9.486, 7.63], [-1.933, 2.708, 7.707], [-1.912, 8.132, 7.731], [-0.022, 4.091, 7.756], [-3.85, 4.079, 7.784], [-5.819, 6.796, 9.438], [-3.839, 10.828, 9.532], [1.921, 6.717, 9.57], [-1.917, 6.804, 9.693], [-3.886, 5.482, 9.723], [-0.032, 5.4, 9.757], [-5.676, 8.06, 11.361], [-3.729, 9.42, 11.409], [-1.607, 2.45, 11.547], [-1.819, 8.016, 11.734], [-0.062, 4.228, 11.863], [-4.276, 4.826, 12.001], [-3.578, 2.749, 12.991], [-7.499, 5.606, 13.124], [-5.403, 6.648, 13.169], [1.944, 4.05, 13.18], [-2.054, 4.558, 13.265], [1.799, 6.404, 13.286], [-3.04, 6.695, 13.291], [0.846, 2.374, 14.785], [-1.28, 7.819, 14.824], [3.134, 5.845, 15.313], [0.209, 5.224, 15.337], [-5.24, 5.182, 15.472], [-4.025, 8.443, 15.491], [-2.48, 5.734, 15.525], [-2.146, 2.85, 15.646], [0.386, 1.764, 17.791], [-1.55, 7.242, 17.831], [-2.618, 9.912, 17.998], [-4.453, 7.143, 18.006], [-0.692, 4.451, 18.031], [2.217, 4.491, 18.064], [1.299, 7.125, 18.125], [-3.496, 4.496, 18.197], [-1.556, 3.084, 20.509], [-5.484, 5.853, 20.504], [0.296, 5.841, 20.503], [-3.504, 8.539, 20.458], [-2.565, 5.841, 20.501], [1.288, 3.103, 20.436], [-0.648, 8.543, 20.497], [3.207, 5.824, 20.446], [0.303, 1.747, 22.975], [-3.517, 4.466, 22.976], [2.304, 4.443, 22.931], [-1.656, 7.225, 22.96], [-0.648, 4.453, 22.95], [-4.498, 7.19, 23.009], [1.289, 7.203, 22.956], [-2.564, 9.906, 23.049]]}, "structure_relaxed_in_r2scan": {"lattice_angstrom": [[3.846, 5.44, 0.0], [-7.693, 5.44, 0.0], [-1.073, 3.681, 44.043]], "species": ["Y", "Rh", "Rh", "Rh", "Y", "Rh", "Y", "Y", "Y", "Rh", "Y", "Y", "Y", "Rh", "Si", "Rh", "Si", "Si", "Si", "Rh", "Si", "Rh", "Si", "Y", "Si", "Si", "Si", "Si", "Si", "Si", "Si", "Si", "Si", "Si", "Si", "Si", "Si", "Si", "Si", "Si", "Si", "Si", "Si", "Si", "Si", "Si", "Si", "Si", "Si", "Si", "Si", "Si", "Si", "Si", "Si", "Si", "Si", "Si", "Si", "Si", "Si", "Si", "Si", "Si", "Si", "Si", "Si", "Si", "Si", "Si", "Si", "Si", "Si", "Si", "Si", "Si", "Si", "Si", "Si", "Si", "Si", "Si", "Si", "Si", "Si", "Si", "Si", "Si", "Si", "Si", "Si", "Si", "Si", "Si", "Si", "Si", "Si", "Si", "Si", "Si", "Si", "Si", "Rh", "Si", "Rh", "Rh", "Si", "Si", "Si", "Si", "Si", "Rh", "Y", "Y", "Y", "Rh", "Y", "Y", "Y", "Rh", "Rh", "Rh", "Y", "Rh", "Y", "Y", "Y", "Y", "Y", "Rh", "Rh", "Rh", "Rh", "Y", "Y", "Y", "Y", "Rh", "Rh", "Rh", "Rh"], "cartesian_positions_angstrom": [[1.471, 2.179, -18.821], [-5.285, 4.827, -18.714], [-1.455, 2.115, -18.695], [0.482, 4.824, -18.667], [-0.471, 7.617, -18.616], [-3.388, 7.52, -18.547], [3.425, 4.888, -18.4], [-2.339, 4.86, -18.313], [-4.904, 5.956, -16.259], [-5.317, 8.8, -16.152], [0.891, 5.873, -16.122], [-0.488, 2.748, -16.114], [-2.384, 8.326, -15.86], [-3.504, 3.271, -15.802], [3.616, 5.321, -15.288], [-1.944, 5.46, -14.971], [-4.984, 7.831, -14.006], [-0.279, 4.339, -13.797], [-4.048, 4.7, -13.829], [-6.518, 6.004, -13.467], [-0.926, 1.636, -13.433], [2.167, 4.55, -13.292], [-2.936, 6.832, -13.358], [0.016, 7.193, -13.296], [1.576, 2.368, -11.829], [-3.622, 9.971, -11.789], [-3.919, 3.975, -11.571], [0.056, 4.152, -11.484], [-2.171, 8.114, -11.486], [-1.836, 2.772, -11.398], [-5.736, 6.853, -9.676], [-7.655, 5.47, -9.632], [-3.89, 5.386, -9.65], [0.028, 5.509, -9.584], [-1.974, 6.758, -9.593], [-1.873, 1.377, -9.536], [-5.743, 8.188, -7.729], [-3.821, 9.538, -7.713], [0.014, 4.097, -7.695], [-3.872, 4.053, -7.705], [-1.944, 8.126, -7.676], [-1.916, 2.746, -7.655], [-1.928, 6.783, -5.756], [-5.764, 6.821, -5.793], [-1.914, 1.364, -5.757], [-3.861, 5.432, -5.782], [0.012, 0.005, -5.779], [0.009, 5.444, -5.766], [-3.846, 4.08, -3.846], [-3.846, 9.519, -3.846], [0.0, 4.08, -3.846], [-1.923, 8.159, -3.846], [1.923, 2.72, -3.846], [-1.923, 2.72, -3.846], [-1.923, 6.8, -1.923], [-5.77, 6.8, -1.923], [-1.923, 1.36, -1.923], [-3.846, 5.44, -1.923], [0.0, 0.0, -1.923], [0.0, 5.44, -1.923], [-3.846, 4.08, 0.0], [-3.846, 9.519, 0.0], [0.0, 4.08, 0.0], [-1.923, 8.159, 0.0], [1.923, 2.72, 0.0], [-1.923, 2.72, 0.0], [-1.923, 6.8, 1.923], [-5.77, 6.8, 1.923], [-1.923, 1.36, 1.923], [-3.846, 5.44, 1.923], [0.0, 0.0, 1.923], [0.0, 5.44, 1.923], [-3.846, 4.08, 3.846], [-3.846, 9.519, 3.846], [0.0, 4.08, 3.846], [-1.923, 8.159, 3.846], [1.923, 2.72, 3.846], [-1.923, 2.72, 3.846], [-1.93, 6.802, 5.782], [-5.779, 6.789, 5.737], [-1.946, 1.364, 5.772], [-3.853, 5.428, 5.805], [-0.014, 0.007, 5.748], [-0.023, 5.434, 5.792], [1.88, 2.767, 7.591], [-3.849, 9.489, 7.626], [-1.953, 2.72, 7.697], [-1.927, 8.142, 7.723], [-0.044, 4.099, 7.746], [-3.871, 4.093, 7.776], [-5.856, 6.811, 9.429], [-3.873, 10.84, 9.516], [1.889, 6.735, 9.564], [-1.942, 6.828, 9.689], [-3.913, 5.491, 9.714], [-0.066, 5.414, 9.733], [-5.71, 8.064, 11.359], [-3.763, 9.424, 11.395], [-1.611, 2.454, 11.555], [-1.838, 8.052, 11.724], [-0.07, 4.244, 11.833], [-4.34, 4.834, 11.983], [-3.584, 2.825, 13.011], [-7.514, 5.716, 13.002], [-5.409, 6.667, 13.163], [1.917, 4.059, 13.178], [-2.021, 4.612, 13.222], [1.729, 6.389, 13.255], [-3.06, 6.708, 13.243], [0.869, 2.354, 14.781], [-1.243, 7.761, 14.81], [3.155, 5.875, 15.178], [0.255, 5.193, 15.416], [-5.188, 5.146, 15.46], [-4.006, 8.454, 15.458], [-2.435, 5.725, 15.461], [-2.139, 2.839, 15.653], [0.428, 1.743, 17.787], [-1.525, 7.22, 17.83], [-2.539, 9.896, 18.022], [-4.444, 7.158, 18.015], [-0.63, 4.428, 18.075], [2.271, 4.505, 18.095], [1.306, 7.155, 18.158], [-3.46, 4.508, 18.238], [-1.502, 3.053, 20.5], [-5.461, 5.848, 20.522], [0.324, 5.828, 20.516], [-3.462, 8.514, 20.435], [-2.525, 5.823, 20.531], [1.33, 3.095, 20.47], [-0.609, 8.532, 20.526], [3.244, 5.804, 20.473], [0.333, 1.733, 23.014], [-3.462, 4.432, 22.974], [2.357, 4.406, 22.951], [-1.629, 7.21, 22.968], [-0.596, 4.436, 22.944], [-4.46, 7.164, 22.991], [1.327, 7.176, 22.932], [-2.515, 9.895, 23.018]]}}], "notes_on_the_results": {"notes": ["in its cell the two crystals have mixed, so the interface isn't abrupt: the barrier there is that of the mixed layer found, and not of the contact's own crystal and face, and the interface energy includes the heat of that reaction, as far as this thin cell and short search let it go", "the search could add or remove atoms at the chemical potentials given, as if from a reservoir, and the interface energy includes what that gained; had the two crystals been their only source, with pure elements left over, the same cells would give 0.27 J/m², or less if those elements reacted in turn"]}, "run_times": ["structure search with the learned potential PET-MAD (141 atoms): 524 s on 16 vCPUs (AMD EPYC).", "r²SCAN relaxation in our DFT code (141 atoms): 205 s on 16 vCPUs (AMD EPYC).", "r²SCAN single point in our DFT code (141 atoms): 489 s on 16 vCPUs (AMD EPYC)."]}